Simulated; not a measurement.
{"title": "Selective deposition: binding and first reactions of Ru(cymene)(chd) [(1,3-cyclohexadiene)(p-cymene)ruthenium] on amorphous Si₃N₄ with 4.3 NH₂ and 4.3 NH per nm²", "notation": "A star marks what is bound to the surface. ·H marks a molecule or ligand that has taken up a hydrogen. cymene is p-cymene and chd is 1,3-cyclohexadiene.", "series": [{"series": "Selective deposition: Ru(cymene)(chd) [(1,3-cyclohexadiene)(p-cymene)ruthenium] on each surface", "what_changes": "the surface"}, {"series": "Selective deposition: each precursor on amorphous Si₃N₄ with 4.3 NH₂ and 4.3 NH per nm²", "what_changes": "the precursor"}], "method": {"slab": "The slab was cut from a glass that learned NEP potentials quenched from the melt, and that r²SCAN+rVV10 relaxed to zero stress. Its lower part is held, and the cut bonds there are capped with H. The learned PET-MAD-S 1.6 annealed both the glass and the slab's top, and r²SCAN+rVV10 then chose among several forms. For this record DFT relaxed all but the 39 held atoms of the slab's 105 (Si₃₁N₄₆H₂₈), in a periodic cell of 10.73 by 10.87 Å at 87° (1.16 nm²) that is 32.5 Å high.", "dft": "Plane-wave PAW DFT, with a cutoff of 510 eV (around which the plane waves fade out), the Γ point alone, Gaussian smearing of 0.01 eV and a dipole correction. Each gas is one molecule in a box, at the same cutoff. Structures were converged on r²SCAN+rVV10's own forces, to 0.03 eV/Å unless a doubt says otherwise, by our optimiser, in which a learned potential only chooses the next point. Each energy is then a single point with a search for lower electronic states, magnetic ones included. The values in HSE06-D3(BJ), optB88-vdW, rev-vdW-DF2 and ωB97M-V are such single points on r²SCAN+rVV10's structures, and not those methods' own minima or saddles. ωB97M-V was run only where r²SCAN+rVV10 gives the slab a gap of over 1.2 eV in all the states concerned.", "search_for_poses": "Poses of the whole molecule were proposed by the learned potential PET-MAD-S 1.6.0 and another learned potential, from 240 starts and by brief heating. DFT relaxed 7 of the lowest. The bound state is the lowest that stayed whole, of those and of the reactions' own starts, and a lower one may exist.", "search_for_reactions": "The sorts of reaction were chosen by rule, from the molecule's groups and the face's sites. Each was searched with the potential PET-MAD (PET-MAD-S 1.6, learned from r²SCAN without spin), with D3(BJ) added, from many docked starts at a few sites of each kind and from the lowest poses, by climbing from half-made bonds and by driving them. A second search with a learned potential proposed further paths. DFT followed the likeliest paths of the likeliest sorts, going by their tops and by how firmly their products are held. A product is its own path's, and a lower one may lie at another site. A saddle has a negative curvature in DFT, and was followed down on both sides. No barrier was searched for between the gas, the bound state and a path's own start. A lower path, or another reaction altogether, may exist.", "warnings": "The optimiser's points go through the program's interface for dynamics, which can warn of a trajectory's energy whenever the search jumps to an unrelated structure. A real change of electronic state at a given structure shows against its single point, and is then listed as a doubt.", "states": "All of these are r²SCAN+rVV10's, unless a key names another method. An atom's number is its place in the cell, and a bonded neighbour is any atom within about 1.3 times the sum of the covalent radii, which at a saddle can be a mere contact. Energies count from the surface before the step, with any arriving gas far away. An imaginary wavenumber is from DFT's curvature along a direction that the optimiser's model gave, so its size is a lower limit. A slab's gap and edges are those of the whole thin slab at its k-points, surface states and underside included, so they aren't the material's own. Where a molecule has no bound empty level, its LUMO is a state of its box. The dipole is the whole cell's, and is positive where its positive end is on top. Lists of vibrations hold the other atoms still, and so can give a smaller imaginary one. Positions are those of the molecule and the atoms that hold it, with the vacuum along +z."}, "known_errors": ["This method's transition states missed our check against measurements: r²SCAN+rVV10 put 18 of 19, mostly of small molecules on silicon and metals, lower against the gas than experiments do, and was off by 0.38 eV on average (76% of their mean size, or 3.7 decades in a rate at 250 °C), and rev-vdW-DF2 by 0.30 eV (59%). A second check judged r²SCAN+rVV10's mean errors by pass marks that we fixed beforehand. Its measurements are mostly of small molecules, and its desorptions mostly of weakly bound ones, near 200 K. The 55 free-energy barriers to desorption from metals were 22% off, mostly too high, which passes, but is no better than guessing one value for all (rev-vdW-DF2 was 30% off, mostly too low, and misses). Without Au and Ag r²SCAN+rVV10's error is 32%, which would miss. The 31 on bare oxides and graphite were 18% off, which passes (rev-vdW-DF2 was 29% off, and misses). The 20 prefactors of desorption were 1.5 decades off, mostly too high, which only just passes, but is no better than guessing one value for all. The 16 free-energy barriers to a first reaction on metals were 26% off, mostly too low, which misses (rev-vdW-DF2 was 26% off, mostly too low, and misses). The 14 free-energy barriers to a layer's decomposition on metals were 51% off, mostly too high, which misses, and is no better than guessing one value for all (rev-vdW-DF2 was 50% off, and misses). The worst was four times too high, in a perfect layer that left its fragments no free site, and 3 more layers gave no value. The 10 chances that a precursor reacts at a collision were 4.2 decades off, too high in 8, which misses, and is no better than guessing one value for all (rev-vdW-DF2 was 4.0 decades off, too high in 8, and misses). About half of those references are our estimates from the dose that saturates a face, whereas the calculation is for its best site. The 12 chances that H₂ or CH₄ reacts at a collision with a metal were 1.6 decades off, too high in 12, which passes (rev-vdW-DF2 was 1.0 decades off, too high in 10, and passes). The 43 full layers' densities were 27% off, which misses. On metals the outcome was right for 42 of 43 molecules that react on heating, and 18 of 27 that leave whole, which misses. Another 5 of its slowest cases hadn't ended. No rate was checked for a precursor of Mo, Ru or Hf, on a native oxide, or for any precursor on a layer.", "In r²SCAN+rVV10, 39 bound states moved by 0.02 eV on average (1% of the binding), and by 0.2 eV at most. The tops of 34 fastest reactions moved by 0.11 eV (11% of the barrier): four were lower by 0.1 to 0.5 eV, and three were higher, the worst by 0.8 and 1.2 eV. Once a slower reaction's top fell by 0.5 eV, which made it the fastest. Both searches share their potentials and their rules for sites, so they can miss the same path.", "Outside the rates, energies are electronic ones, extrapolated to no smearing, with no zero-point, thermal or entropy terms and no spin–orbit coupling. They hold for this slab and coverage, and the slab's size wasn't varied for this case.", "The face is one ideal slab, without steps, defects or impurities other than any that its description names, and it carries one such molecule in each cell.", "These are calculated steps on ideal slabs, and no forecast of whether or where a film grows, even where the methods agree. A rule that we built on such steps called 22 of 50 published cases of selective deposition rightly (44%), where always saying “no selectivity” gets 25.", "The Si₃N₄ slab isn't in its lowest form. The values here count from the slab as it was prepared, unless they say otherwise."], "doubts": ["This is one patch of 1.2 nm² of one glass, whose sites differ from each other and from other patches'. Its top has tetrahedra that share an edge, which may be unusually reactive."], "binding": {"value": {"quantity": "adsorption energy, which is negative where it binds. With its sign turned it's the barrier to desorption, if none lies in the way of adsorption", "eV": {"r²SCAN+rVV10": -1.03, "HSE06-D3(BJ)": -1.17, "optB88-vdW": -1.21, "rev-vdW-DF2": -0.89, "ωB97M-V": -1.18}, "agreement": "The slab's 5 methods with dispersion agree on the sign, and span 0.32 eV, or 31% of r²SCAN+rVV10's value."}, "relaxed_poses_above_the_lowest_in_r²SCAN+rVV10_eV": "0.00, 0.01, 0.01, 0.01, 0.07, 0.45, 1.35. These are the relaxations' own energies, before any search for a lower magnetic state.", "held_by": "no bond or hydrogen bond, going by distances", "shortest_distances_Å": {"its H to the face's N": 2.4}, "its_most_stretched_bond": "Ru–C, by 3%", "states": {"the surface alone": {"bonded_neighbours_Å": {"N70": "Si69 1.74, Si60 1.78, Si71 1.79", "H92": "N91 1.01"}, "bader_charges_e": {"N70": -2.39, "H92": 0.37}, "gap_eV": {"r²SCAN+rVV10": 3.77, "HSE06-D3(BJ)": 4.4}, "band_edges_from_the_vacuum_eV": {"r²SCAN+rVV10": {"highest_filled": -4.53, "lowest_empty": -0.76}, "HSE06-D3(BJ)": {"highest_filled": -5.15, "lowest_empty": -0.75}}, "dipole_e_Å": 0.48}, "the free molecule": {"bonded_neighbours_Å": {"Ru106": "10 C at 2.12 to 2.25", "H120": "C108 1.10", "H129": "C115 1.08"}, "bader_charges_e": {"Ru106": 0.67, "H120": -0.02, "H129": 0.03}, "homo_lumo_gap_eV": {"r²SCAN+rVV10": 3.69, "HSE06-D3(BJ)": 4.35}}, "the bound molecule": {"bonded_neighbours_Å": {"N70": "Si69 1.74, Si60 1.77, Si71 1.78", "H92": "N91 1.01", "Ru106": "10 C at 2.14 to 2.26", "H120": "C108 1.10", "H129": "C115 1.08"}, "bader_charges_e": {"N70": -2.39, "H92": 0.36, "Ru106": 0.65, "H120": -0.02, "H129": 0.08, "sum over the atoms from the gas": -0.01}, "gap_eV": {"r²SCAN+rVV10": 3.6, "HSE06-D3(BJ)": 4.19}, "dipole_e_Å": 0.36}}, "vibrations": {"method": "r²SCAN+rVV10, harmonic, with imaginary wavenumbers written as negative", "moving_atoms": "C16H22Ru", "zero_point_energy_less_the_reactants_eV": 0.02, "wavenumbers_per_cm": [3195, 3154, 3153, 3147, 3138, 3124, 3102, 3101, 3095, 3084, 3079, 3075, 3075, 3070, 3041, 3019, 3013, 3012, 2997, 2992, 2975, 2959, 1550, 1513, 1507, 1495, 1494, 1489, 1484, 1478, 1476, 1474, 1472, 1447, 1441, 1421, 1407, 1404, 1399, 1397, 1380, 1352, 1345, 1332, 1328, 1292, 1273, 1258, 1234, 1219, 1196, 1164, 1159, 1155, 1127, 1125, 1103, 1078, 1066, 1045, 1041, 1019, 1012, 1010, 991, 972, 958, 936, 928, 925, 906, 896, 888, 876, 866, 856, 834, 831, 813, 806, 693, 680, 652, 638, 585, 562, 531, 520, 458, 448, 436, 431, 402, 389, 379, 355, 330, 312, 286, 261, 250, 233, 205, 184, 143, 132, 116, 105, 90, 86, 71, 60, 51, 42, 39, 25, 18]}, "positions_Å": "Si60 3.73 -0.16 12.27; Si69 1.54 -1.51 12.85; N70 2.31 -0.03 13.32; Si71 1.25 1.40 13.23; N91 9.01 3.26 13.90; H92 8.56 2.56 14.47; Ru106 4.27 1.92 17.34; C107 8.07 -0.62 16.29; C108 7.39 0.72 16.56; C109 8.21 1.58 17.51; C110 5.96 0.49 17.02; C111 5.59 0.49 18.39; C112 4.24 0.23 18.76; C113 3.25 -0.03 17.78; C114 1.82 -0.29 18.19; C115 3.63 -0.02 16.42; C116 4.97 0.20 16.05; H117 9.07 -0.48 15.85; H118 7.50 -1.24 15.60; H119 8.19 -1.18 17.22; H120 7.30 1.27 15.61; H121 8.43 1.05 18.44; H122 9.17 1.84 17.05; H123 7.69 2.51 17.76; H124 6.32 0.72 19.16; H125 3.96 0.29 19.80; H126 1.14 -0.07 17.36; H127 1.54 0.32 19.04; H128 1.69 -1.34 18.46; H129 2.89 -0.20 15.64; H130 5.25 0.19 15.00; C131 4.30 4.36 19.19; C132 5.42 4.66 18.18; C133 5.24 3.82 16.93; C134 3.95 3.76 16.30; C135 2.88 3.54 17.22; C136 3.30 3.39 18.58; H137 3.79 5.28 19.50; H138 4.71 3.91 20.10; H139 5.42 5.72 17.92; H140 6.40 4.45 18.62; H141 6.10 3.82 16.27; H142 3.78 3.82 15.23; H143 1.86 3.39 16.89; H144 2.54 3.03 19.27"}, "reactions": [{"sort": "addition of the face's N–H to its chd ligand and its Ru", "equation": "N–H* + Ru(cymene)(chd) → N–Ru(cymene)(chd·H)*", "reacting_bonds": {"where_the_path's_search_began": "at an NH bonded to two Si, with that group's own hydrogen", "bonds_to_form": ["H90–C133", "Ru106–N72"], "bonds_to_break": ["N72–H90"], "bonds_free_to_break_or_stay": ["Ru106–C133"]}, "outcome": "Three saddles were found on the path.", "doubts": ["Some of these results are doubtful; see the notes after them."], "values": [{"quantity": "barrier, from the bound molecule to the highest saddle", "eV": {"r²SCAN+rVV10": 1.67, "HSE06-D3(BJ)": 1.8, "optB88-vdW": 1.49, "rev-vdW-DF2": 1.58, "ωB97M-V": 2.1}, "agreement": "The slab's 5 methods with dispersion span 0.61 eV, or 37% of r²SCAN+rVV10's value."}, {"quantity": "energy of the highest saddle, from the reactants apart", "eV": {"r²SCAN+rVV10": 0.63, "HSE06-D3(BJ)": 0.64, "optB88-vdW": 0.29, "rev-vdW-DF2": 0.69, "ωB97M-V": 0.93}, "agreement": "The slab's 5 methods with dispersion agree on the sign, and span 0.64 eV, or 102% of r²SCAN+rVV10's value."}, {"quantity": "reaction energy with all the products on the surface, from the reactants apart", "eV": {"r²SCAN+rVV10": -0.17, "HSE06-D3(BJ)": -0.24, "optB88-vdW": -0.52, "rev-vdW-DF2": -0.07, "ωB97M-V": -0.03}, "agreement": "The slab's 5 methods with dispersion agree on the sign, and span 0.49 eV, or 288% of r²SCAN+rVV10's value."}], "notes": ["Where two minima follow each other on the path, the saddle between them wasn't located. They can differ in conformation or in bonding."], "states": [{"state": "the path's start", "is": "a minimum", "energy_eV": -0.8, "lengths_Å": {"H90–C133": 2.76, "Ru106–N72": 3.87, "N72–H90": 1.01, "Ru106–C133": 2.18}, "bonded_neighbours_Å": {"N72": "H90 1.01, Si69 1.73, Si59 1.75", "H90": "N72 1.01", "Ru106": "10 C at 2.12 to 2.27", "C133": "H141 1.09, C134 1.43, C132 1.52, Ru106 2.18"}, "bader_charges_e": {"N72": -1.98, "H90": 0.38, "Ru106": 0.67, "C133": -0.12, "sum over the atoms from the gas": 0.0}, "gap_eV": {"r²SCAN+rVV10": 3.57, "HSE06-D3(BJ)": 4.05}, "dipole_e_Å": 0.41}, {"state": "saddle 1", "is": "a saddle", "energy_eV": 0.62, "lengths_Å": {"H90–C133": 2.66, "Ru106–N72": 3.13, "N72–H90": 1.01, "Ru106–C133": 2.15}, "angles_deg": {"N72–H90–C133": 125, "Ru106–C133–H90": 68, "H90–N72–Ru106": 57, "C133–Ru106–N72": 76}, "imaginary_wavenumber_per_cm": 82, "bonded_neighbours_Å": {"N72": "H90 1.01, Si69 1.74, Si59 1.76", "H90": "N72 1.01", "Ru106": "8 C at 2.08 to 2.50", "C133": "H141 1.09, C134 1.43, C132 1.52, Ru106 2.15"}, "bader_charges_e": {"N72": -1.96, "H90": 0.38, "Ru106": 0.58, "C133": -0.13, "sum over the atoms from the gas": -0.01}, "gap_eV": {"r²SCAN+rVV10": 1.86, "HSE06-D3(BJ)": 2.74}, "dipole_e_Å": 0.38, "other_bonds_since_the_reactants": "Ru106–C111 and Ru106–C112 parted"}, {"state": "intermediate 1", "is": "a minimum", "energy_eV": 0.2, "lengths_Å": {"H90–C133": 2.81, "Ru106–N72": 2.32, "N72–H90": 1.02, "Ru106–C133": 2.13}, "other_bonds_since_the_reactants": "Ru106–C111, Ru106–C112 and Ru106–C113 parted"}, {"state": "intermediate 2", "is": "a minimum", "energy_eV": 0.0, "lengths_Å": {"H90–C133": 3.47, "Ru106–N72": 2.22, "N72–H90": 1.03, "Ru106–C133": 2.17}, "other_bonds_since_the_reactants": "Ru106–C110, Ru106–C111, Ru106–C112 and Ru106–C113 parted"}, {"state": "saddle 2", "is": "a saddle", "energy_eV": 0.63, "lengths_Å": {"H90–C133": 2.49, "Ru106–N72": 2.06, "N72–H90": 1.46, "Ru106–C133": 2.15}, "angles_deg": {"N72–H90–C133": 106, "Ru106–C133–H90": 40, "H90–N72–Ru106": 52, "C133–Ru106–N72": 99}, "imaginary_wavenumber_per_cm": 993, "bonded_neighbours_Å": {"N72": "Si69 1.75, Si59 1.76, Ru106 2.06", "H90": "Ru106 1.62", "Ru106": "H90 1.62, N72 2.06, C134 2.10, C135 2.12, C136 2.13, C133 2.15, C115 2.30, C116 2.39", "C133": "H141 1.09, C134 1.43, C132 1.52, Ru106 2.15"}, "bader_charges_e": {"N72": -1.92, "H90": 0.11, "Ru106": 0.68, "C133": -0.11, "sum over the atoms from the gas": 0.2}, "gap_eV": {"r²SCAN+rVV10": 2.14, "HSE06-D3(BJ)": 2.98}, "dipole_e_Å": 0.36, "other_bonds_since_the_reactants": "Ru106–C110, Ru106–C111, Ru106–C112 and Ru106–C113 parted"}, {"state": "intermediate 3", "is": "a minimum", "energy_eV": 0.07, "lengths_Å": {"H90–C133": 2.51, "Ru106–N72": 1.98, "N72–H90": 2.8, "Ru106–C133": 2.19}, "other_bonds_since_the_reactants": "H90–Ru106 formed, and Ru106–C110, Ru106–C111, Ru106–C112 and Ru106–C113 parted"}, {"state": "intermediate 4", "is": "a minimum", "energy_eV": 0.04, "lengths_Å": {"H90–C133": 2.23, "Ru106–N72": 1.96, "N72–H90": 2.19, "Ru106–C133": 2.11}, "other_bonds_since_the_reactants": "H90–Ru106 formed, and Ru106–C110, Ru106–C111, Ru106–C112 and Ru106–C113 parted"}, {"state": "saddle 3", "is": "a saddle", "energy_eV": 0.19, "lengths_Å": {"H90–C133": 1.64, "Ru106–N72": 1.98, "N72–H90": 2.25, "Ru106–C133": 2.18}, "angles_deg": {"N72–H90–C133": 131, "Ru106–C133–H90": 47, "H90–N72–Ru106": 44, "C133–Ru106–N72": 117}, "imaginary_wavenumber_per_cm": 498, "bonded_neighbours_Å": {"N72": "Si69 1.74, Si59 1.74, Ru106 1.98", "H90": "Ru106 1.60", "Ru106": "H90 1.60, N72 1.98, C134 2.11, C136 2.13, C135 2.16, C133 2.18, C115 2.36, C116 2.39", "C133": "H141 1.09, C134 1.44, C132 1.53, Ru106 2.18"}, "bader_charges_e": {"N72": -2.04, "H90": -0.06, "Ru106": 0.8, "C133": -0.05, "sum over the atoms from the gas": 0.52}, "gap_eV": {"r²SCAN+rVV10": 2.42, "HSE06-D3(BJ)": 3.34}, "dipole_e_Å": 0.61, "other_bonds_since_the_reactants": "Ru106–C110, Ru106–C111, Ru106–C112 and Ru106–C113 parted"}, {"state": "the path's end", "is": "a minimum", "energy_eV": -0.18, "lengths_Å": {"H90–C133": 1.16, "Ru106–N72": 1.96, "N72–H90": 2.59, "Ru106–C133": 2.4}, "bonded_neighbours_Å": {"N72": "Si69 1.75, Si59 1.75, Ru106 1.96", "H90": "C133 1.16, Ru106 1.95", "Ru106": "H90 1.95, N72 1.96, C134 2.10, C136 2.11, C115 2.16, C135 2.17, C116 2.18, C133 2.40", "C133": "H141 1.09, H90 1.16, C134 1.50, C132 1.53, Ru106 2.40"}, "bader_charges_e": {"N72": -2.02, "H90": -0.04, "Ru106": 0.84, "C133": 0.0, "sum over the atoms from the gas": 0.48}, "gap_eV": {"r²SCAN+rVV10": 2.26, "HSE06-D3(BJ)": 3.22}, "dipole_e_Å": 0.48, "other_bonds_since_the_reactants": "H90–Ru106 formed, and Ru106–C110, Ru106–C111, Ru106–C112 and Ru106–C113 parted"}], "vibrations_at_its_top": {"method": "r²SCAN+rVV10, harmonic, with imaginary wavenumbers written as negative", "moving_atoms": "C16H23NRu", "zero_point_energy_less_the_reactants_eV": -0.12, "wavenumbers_per_cm": [3166, 3156, 3138, 3136, 3135, 3126, 3124, 3108, 3102, 3099, 3086, 3078, 3074, 3044, 3037, 3025, 3014, 3007, 3003, 2986, 2973, 2956, 1985, 1600, 1593, 1507, 1497, 1490, 1488, 1481, 1476, 1474, 1472, 1469, 1450, 1439, 1420, 1415, 1398, 1387, 1376, 1375, 1351, 1345, 1337, 1328, 1314, 1271, 1258, 1228, 1210, 1198, 1189, 1161, 1146, 1125, 1116, 1104, 1073, 1069, 1046, 1043, 1039, 1019, 1015, 992, 960, 951, 946, 930, 919, 911, 897, 888, 872, 857, 848, 847, 832, 825, 814, 809, 751, 727, 702, 646, 637, 623, 591, 582, 539, 526, 465, 460, 443, 421, 401, 396, 391, 361, 313, 282, 275, 250, 247, 215, 202, 178, 155, 134, 127, 114, 103, 99, 87, 70, 57, 50, 42, 37, 30, 22, -990]}, "positions_Å": {"saddle 2": "Si59 -0.09 8.58 12.43; Si69 2.16 9.37 12.81; N72 0.90 8.79 13.87; H90 1.54 7.70 14.59; Ru106 1.17 8.57 15.90; C107 -3.10 4.93 16.84; C108 -1.64 5.35 16.63; C109 -0.71 4.45 17.44; C110 -1.46 6.83 16.91; C111 -1.75 7.40 18.14; C112 -1.71 8.80 18.31; C113 -1.40 9.65 17.26; C114 -1.41 11.14 17.42; C115 -1.07 9.09 16.00; C116 -1.05 7.68 15.86; H117 -3.39 5.04 17.89; H118 -3.23 3.88 16.57; H119 -3.78 5.53 16.24; H120 -1.41 5.21 15.57; H121 -0.85 4.59 18.51; H122 -0.91 3.40 17.21; H123 0.34 4.64 17.21; H124 -2.06 6.78 18.97; H125 -1.96 9.22 19.28; H126 -1.93 11.62 16.58; H127 -0.39 11.54 17.44; H128 -1.91 11.45 18.34; H129 -1.09 9.72 15.12; H130 -0.97 7.24 14.87; C131 3.00 6.44 16.95; C132 3.90 7.35 16.09; C133 3.31 8.74 16.00; C134 2.69 9.34 17.13; C135 1.84 8.50 17.92; C136 1.75 7.17 17.40; H137 3.54 6.07 17.83; H138 2.71 5.56 16.37; H139 4.91 7.40 16.51; H140 3.98 6.94 15.08; H141 3.81 9.42 15.31; H142 2.70 10.42 17.30; H143 1.23 8.88 18.72; H144 0.98 6.56 17.84", "the path's end": "Si59 -0.09 8.58 12.43; Si69 2.14 9.36 12.81; N72 0.90 8.75 13.87; H90 2.81 9.43 15.48; Ru106 1.06 8.64 15.82; C107 -2.80 4.95 16.50; C108 -1.37 5.39 16.83; C109 -0.86 4.62 18.05; C110 -1.32 6.89 16.98; C111 -1.78 7.52 18.11; C112 -1.89 8.94 18.19; C113 -1.55 9.74 17.14; C114 -1.71 11.23 17.18; C115 -1.04 9.13 15.95; C116 -0.91 7.70 15.86; H117 -3.48 5.24 17.31; H118 -2.86 3.86 16.39; H119 -3.16 5.40 15.58; H120 -0.74 5.14 15.97; H121 -1.53 4.75 18.90; H122 -0.83 3.55 17.82; H123 0.14 4.94 18.35; H124 -2.11 6.93 18.96; H125 -2.29 9.38 19.10; H126 -2.27 11.59 16.31; H127 -0.73 11.73 17.14; H128 -2.22 11.56 18.08; H129 -1.14 9.71 15.03; H130 -0.92 7.21 14.89; C131 3.38 7.19 16.81; C132 4.09 8.53 16.95; C133 3.11 9.64 16.58; C134 1.89 9.66 17.45; C135 1.44 8.42 17.95; C136 1.92 7.30 17.21; H137 3.87 6.42 17.42; H138 3.45 6.84 15.77; H139 4.42 8.69 17.99; H140 4.98 8.58 16.32; H141 3.56 10.63 16.46; H142 1.52 10.60 17.86; H143 0.61 8.36 18.64; H144 1.41 6.35 17.37"}, "notes_on_the_results": {"doubts": ["In saddle 2 the molecule comes within 2.7 Å of its periodic image, so the values are those of a crowded layer."]}}, {"sort": "addition of the face's N–H to its cymene ligand and its Ru", "equation": "N–H* + Ru(cymene)(chd) → N–Ru(chd)(cymene·H)*", "reacting_bonds": {"where_the_path's_search_began": "at an NH₂ bonded to one Si, with that group's own hydrogen", "bonds_to_form": ["H104–C111", "Ru106–N103"], "bonds_to_break": ["N103–H104"], "bonds_free_to_break_or_stay": ["Ru106–C111"]}, "outcome": "Three saddles were found on the path.", "doubts": ["Some of these results are doubtful; see the notes after them."], "values": [{"quantity": "barrier, from the bound molecule to the highest saddle", "eV": {"r²SCAN+rVV10": 1.76, "HSE06-D3(BJ)": 1.85, "optB88-vdW": 1.6, "rev-vdW-DF2": 1.7, "ωB97M-V": 2.03}, "agreement": "The slab's 5 methods with dispersion span 0.43 eV, or 24% of r²SCAN+rVV10's value."}, {"quantity": "energy of the highest saddle, from the reactants apart", "eV": {"r²SCAN+rVV10": 0.73, "HSE06-D3(BJ)": 0.68, "optB88-vdW": 0.39, "rev-vdW-DF2": 0.81, "ωB97M-V": 0.85}, "agreement": "The slab's 5 methods with dispersion agree on the sign, and span 0.46 eV, or 63% of r²SCAN+rVV10's value."}, {"quantity": "reaction energy with all the products on the surface, from the reactants apart", "eV": {"r²SCAN+rVV10": 0.37, "HSE06-D3(BJ)": 0.32, "optB88-vdW": 0.08, "rev-vdW-DF2": 0.49, "ωB97M-V": 0.57}, "agreement": "The slab's 5 methods with dispersion agree on the sign, and span 0.49 eV, or 132% of r²SCAN+rVV10's value."}], "states": [{"state": "saddle 1", "is": "a saddle", "energy_eV": 0.73, "lengths_Å": {"H104–C111": 2.52, "Ru106–N103": 3.8, "N103–H104": 1.01, "Ru106–C111": 2.5}, "angles_deg": {"N103–H104–C111": 146, "Ru106–C111–H104": 72, "H104–N103–Ru106": 28, "C111–Ru106–N103": 62}, "imaginary_wavenumber_per_cm": 24, "bonded_neighbours_Å": {"N103": "H105 1.01, H104 1.01, Si71 1.71", "H104": "N103 1.01", "Ru106": "C133 2.08, C134 2.08, C135 2.09, C136 2.13, C112 2.16, C113 2.31, C111 2.50", "C111": "H124 1.09, C112 1.42, C110 1.43, Ru106 2.50"}, "bader_charges_e": {"N103": -1.57, "H104": 0.4, "Ru106": 0.56, "C111": -0.14, "sum over the atoms from the gas": 0.02}, "gap_eV": {"r²SCAN+rVV10": 1.92, "HSE06-D3(BJ)": 3.0}, "dipole_e_Å": 0.35, "other_bonds_since_the_reactants": "Ru106–C110 and Ru106–C116 parted"}, {"state": "the path's end", "is": "a minimum", "energy_eV": 0.37, "lengths_Å": {"H104–C111": 1.19, "Ru106–N103": 2.13, "N103–H104": 2.26, "Ru106–C111": 2.4}, "bonded_neighbours_Å": {"N103": "H105 1.01, Si71 1.68, Ru106 2.13", "H104": "C111 1.19, Ru106 1.81", "Ru106": "H104 1.81, C135 2.11, C134 2.11, C136 2.12, C133 2.14, C112 2.15, C111 2.40, N103 2.13, N97 2.29", "C111": "H124 1.10, H104 1.19, C110 1.49, C112 1.49, Ru106 2.40"}, "bader_charges_e": {"N103": -1.7, "H104": 0.04, "Ru106": 0.94, "C111": -0.07, "sum over the atoms from the gas": 0.44}, "gap_eV": {"r²SCAN+rVV10": 2.38, "HSE06-D3(BJ)": 3.37}, "dipole_e_Å": 0.23, "other_bonds_since_the_reactants": "N97–Ru106 and H104–Ru106 formed, and Ru106–C110, Ru106–C113, Ru106–C115 and Ru106–C116 parted"}], "notes_on_the_results": {"doubts": ["In saddle 1 the molecule comes within 2.9 Å of its periodic image, so the values are those of a crowded layer.", "At saddle 1 none of the step's own bonds is clearly forming or breaking: each is either well beyond a bond's length or little changed by the unstable mode, in which Ru106 moves most. So it's either a very loose saddle or that of another motion on the way, such as a group's turning. Values that rest on it are this path's, and a better path may lie lower."]}}, {"sort": "loss of its chd to the gas", "equation": "Ru(cymene)(chd) → Ru(cymene)* + chd", "reacting_bonds": {"where_the_path's_search_began": "at an NH₂ bonded to one Si", "bonds_to_form": ["Ru106–N97"], "bonds_to_break": ["Ru106–C133", "Ru106–C134", "Ru106–C135", "Ru106–C136"]}, "outcome": "4 saddles were found on the path. The product has a lower form, which a learned potential found and DFT relaxed, and the way to it wasn't calculated.", "doubts": ["Some of these results are doubtful; see the notes after them."], "values": [{"quantity": "barrier, from the bound molecule to the highest saddle", "eV": {"r²SCAN+rVV10": 3.04, "HSE06-D3(BJ)": 3.09, "optB88-vdW": 2.79, "rev-vdW-DF2": 2.92}, "agreement": "The slab's 4 methods with dispersion span 0.30 eV, or 10% of r²SCAN+rVV10's value."}, {"quantity": "energy of the highest saddle, from the reactants apart", "eV": {"r²SCAN+rVV10": 2.01, "HSE06-D3(BJ)": 1.93, "optB88-vdW": 1.58, "rev-vdW-DF2": 2.03}, "agreement": "The slab's 4 methods with dispersion agree on the sign, and span 0.45 eV, or 22% of r²SCAN+rVV10's value."}, {"quantity": "reaction energy with all the products on the surface, from the reactants apart", "eV": {"r²SCAN+rVV10": 1.96, "HSE06-D3(BJ)": 1.75, "optB88-vdW": 1.5, "rev-vdW-DF2": 1.94}, "agreement": "The slab's 4 methods with dispersion agree on the sign, and span 0.46 eV, or 23% of r²SCAN+rVV10's value."}, {"quantity": "reaction energy with the by-product in the gas, from the reactants apart", "eV": {"r²SCAN+rVV10": 2.42, "HSE06-D3(BJ)": 2.25, "optB88-vdW": 2.07, "rev-vdW-DF2": 2.33}, "agreement": "The slab's 4 methods with dispersion agree on the sign, and span 0.35 eV, or 14% of r²SCAN+rVV10's value."}, {"quantity": "the same, with the product in its settled form", "eV": {"r²SCAN+rVV10": 1.53, "HSE06-D3(BJ)": 1.35, "optB88-vdW": 1.25, "rev-vdW-DF2": 1.52}, "agreement": "The slab's 4 methods with dispersion agree on the sign, and span 0.28 eV, or 18% of r²SCAN+rVV10's value."}, {"quantity": "desorption energy of the by-product, which includes the surface's relaxation afterwards, with no barrier searched for", "eV": {"r²SCAN+rVV10": 0.46, "HSE06-D3(BJ)": 0.5, "optB88-vdW": 0.57, "rev-vdW-DF2": 0.39}, "agreement": "The slab's 4 methods with dispersion agree on the sign, and span 0.18 eV, or 39% of r²SCAN+rVV10's value."}], "notes": ["Where two minima follow each other on the path, the saddle between them wasn't located. They can differ in conformation or in bonding."], "states": [{"state": "saddle 4", "is": "a saddle", "energy_eV": 2.01, "lengths_Å": {"Ru106–N97": 2.33, "Ru106–C133": 2.99, "Ru106–C134": 3.74, "Ru106–C135": 4.69, "Ru106–C136": 4.98}, "angles_deg": {"C133–Ru106–N97": 80, "C134–Ru106–N97": 61, "C135–Ru106–N97": 65, "C136–Ru106–N97": 78}, "imaginary_wavenumber_per_cm": 42, "bonded_neighbours_Å": {"N97": "H99 1.02, H98 1.02, Si63 1.79, Ru106 2.33", "Ru106": "C112 2.17, C110 2.18, C113 2.18, C111 2.20, C116 2.21, C115 2.29, N72 2.30, N97 2.33", "C133": "H141 1.09, C134 1.38, C132 1.51", "C134": "H142 1.08, C133 1.38, C135 1.44", "C135": "H143 1.09, C136 1.35, C134 1.44", "C136": "H144 1.08, C135 1.35, C131 1.50"}, "bader_charges_e": {"N97": -1.52, "Ru106": 0.64, "C133": -0.09, "C134": -0.11, "C135": -0.06, "C136": -0.07}, "gap_eV": {"r²SCAN+rVV10": 0.71, "HSE06-D3(BJ)": 1.25}, "dipole_e_Å": -0.4, "other_bonds_since_the_reactants": "N72–Ru106 formed"}, {"state": "the path's end", "is": "a minimum", "energy_eV": 1.96, "lengths_Å": {"Ru106–N97": 2.3, "Ru106–C133": 3.81, "Ru106–C134": 4.47, "Ru106–C135": 5.59, "Ru106–C136": 5.91}, "bonded_neighbours_Å": {"N97": "H99 1.02, H98 1.02, Si63 1.78, Ru106 2.30", "Ru106": "C110 2.17, C112 2.17, C113 2.17, C116 2.20, C111 2.21, C115 2.29, N72 2.29, N97 2.30", "C133": "H141 1.09, C134 1.35, C132 1.50", "C134": "H142 1.08, C133 1.35, C135 1.45", "C135": "H143 1.09, C136 1.35, C134 1.45", "C136": "H144 1.08, C135 1.35, C131 1.50"}, "bader_charges_e": {"N97": -1.52, "Ru106": 0.54, "C133": -0.07, "C134": -0.07, "C135": -0.04, "C136": -0.05}, "gap_eV": {"r²SCAN+rVV10": 0.54, "HSE06-D3(BJ)": 1.15}, "dipole_e_Å": -0.28, "other_bonds_since_the_reactants": "N72–Ru106 formed"}, {"state": "the surface after the step", "is": "a minimum", "lengths_Å": {"Ru106–N97": 2.32}, "bonded_neighbours_Å": {"N97": "H99 1.02, H98 1.03, Si63 1.75, Ru106 2.32", "Ru106": "C110 2.15, C112 2.16, C111 2.17, C113 2.18, C116 2.23, C115 2.34, N72 2.26, N97 2.32"}, "bader_charges_e": {"N97": -1.56, "Ru106": 0.47}, "gap_eV": {"r²SCAN+rVV10": 0.73, "HSE06-D3(BJ)": 1.31}, "band_edges_from_the_vacuum_eV": {"r²SCAN+rVV10": {"highest_filled": -2.33, "lowest_empty": -1.61}, "HSE06-D3(BJ)": {"highest_filled": -2.72, "lowest_empty": -1.41}}, "dipole_e_Å": -0.18, "other_bonds_since_the_reactants": "N72–Ru106 formed"}, {"state": "the settled product", "bonded_neighbours_Å": {"N97": "H98 1.02, H99 1.02, Si63 1.77, Ru106 2.48", "Ru106": "C116 2.08, C110 2.09, C111 2.12, C115 2.18, N72 2.18, N57 2.43, N97 2.48, Si69 2.34"}, "bader_charges_e": {"N97": -1.52, "Ru106": 0.46}, "gap_eV": {"r²SCAN+rVV10": 2.73, "HSE06-D3(BJ)": 3.35}, "dipole_e_Å": 0.18}], "notes_on_the_results": {"doubts": ["Another proposed path, which might be lower, came to nothing in DFT. The path has a hump, at which no saddle was found."]}}], "rates": {"about": "Rates are by transition-state theory, from each named method's energies on r²SCAN+rVV10's structures, with a value for each temperature. The spread is the range of the methods' logarithms. rev-vdW-DF2 and optB88-vdW are close kin, so their agreement shows little. Gases are ideal, with their translation, rigid rotation, symmetry number and spin. Calculated vibrations are r²SCAN+rVV10's harmonic ones, of the whole molecule and of the surface's light atoms that it engages. A small imaginary one counts as real, and any under 50 cm⁻¹ is raised to that. Estimated vibrations come from a rule of ours, which turns a gas's rigid motions into soft vibrations and is fitted to calculated ones, so their prefactors are only typical ones. On 919 calculated states, most of them outside that fit, it misses the free energy's thermal part by 12% on average (about 13-fold in a rate at 280 °C), and by far more with bulky ligands, so it's shifted to match a like calculated state where there is one. Every site is taken to cover 0.2 nm², to match the calculated one, to ignore its neighbours and to trap each molecule that strikes it while it's empty. Desorption follows from that by detailed balance. “At once” marks a constant over kT/h, about 10¹³ s⁻¹, where this theory fails and no spread is given. A reaction's rate is how fast an unreacted site is converted for good, if that were its only reaction. A product can fall back until its by-product leaves, or until a further step uses it up, which is assumed to take a second. Only the time that a site spends unreacted is counted, so a rate can exceed that step's. The rate includes the wait for a molecule, so it can't exceed the collisions, and methods that all reach that limit may still differ on the barrier. Tunnelling, other conformers and a weakly bound molecule's free gliding are left out, so the spread isn't the whole error. These are single steps on an ideal face, and not rates of growth.", "celsius": [150, 250, 350, 450], "gas_pressure_Pa": 10, "log10_collisions_with_a_site_per_second": [4.2, 4.1, 4.1, 4.0], "the_whole_molecule": {"vibrations": "calculated", "entropy_of_adsorption_J_per_mol_K_at_250_C_and_1_bar": -200, "desorption": {"log10_prefactor_per_second_at_250_C": 18.3, "arrhenius_activation_energy_eV_at_250_C": {"r²SCAN+rVV10": 0.92, "rev-vdW-DF2": 0.78, "optB88-vdW": 1.09, "HSE06-D3(BJ)": 1.05, "ωB97M-V": 1.06}, "log10_rate_constant_per_second": {"r²SCAN+rVV10": [7.3, 9.5, 10.9, 11.9], "rev-vdW-DF2": [9.0, 10.8, 12.0, 12.9], "optB88-vdW": [5.3, 7.8, 9.5, 10.7], "HSE06-D3(BJ)": [5.7, 8.2, 9.8, 10.9], "ωB97M-V": [5.6, 8.1, 9.7, 10.9], "spread": [3.7, 3.0, 2.5, 2.2]}}, "log10_share_of_sites_taken_if_it_did_not_react": {"r²SCAN+rVV10": [-3.2, -5.3, -6.8, -7.8], "rev-vdW-DF2": [-4.9, -6.7, -7.9, -8.8], "optB88-vdW": [-1.1, -3.7, -5.4, -6.6], "HSE06-D3(BJ)": [-1.6, -4.1, -5.7, -6.9], "ωB97M-V": [-1.5, -4.0, -5.6, -6.8], "spread": [3.8, 3.0, 2.5, 2.2]}}, "reactions": [{"equation": "N–H* + Ru(cymene)(chd) → N–Ru(cymene)(chd·H)*", "note": "By r²SCAN+rVV10 at 150 °C its product mostly falls back, so its rate rests on the assumed further step, and would be higher if that is quicker.", "vibrations": "calculated", "over_its_transition_state_from_the_bound_molecule": {"log10_prefactor_per_second_at_250_C": 13.6, "arrhenius_activation_energy_eV_at_250_C": {"r²SCAN+rVV10": 1.56, "rev-vdW-DF2": 1.47, "optB88-vdW": 1.39, "HSE06-D3(BJ)": 1.7, "ωB97M-V": 1.99}, "log10_rate_constant_per_second": {"r²SCAN+rVV10": [-4.9, -1.4, 1.0, 2.8], "rev-vdW-DF2": [-3.9, -0.6, 1.7, 3.4], "optB88-vdW": [-2.9, 0.3, 2.4, 4.0], "HSE06-D3(BJ)": [-6.6, -2.7, -0.1, 1.8], "ωB97M-V": [-10.1, -5.6, -2.5, -0.2], "spread": [7.2, 5.9, 4.9, 4.2]}}, "log10_reverse_rate_constant_per_second": {"r²SCAN+rVV10": [5.4, 7.0, 8.2, 9.0], "rev-vdW-DF2": [5.9, 7.4, 8.5, 9.3], "optB88-vdW": [5.3, 7.0, 8.1, 9.0], "HSE06-D3(BJ)": [4.5, 6.4, 7.6, 8.5], "ωB97M-V": [3.6, 5.6, 7.0, 8.0], "spread": [2.3, 1.8, 1.5, 1.3]}, "log10_rate_of_first_reaching_its_product_per_site_per_second": {"r²SCAN+rVV10": [-8.1, -6.7, -5.7, -5.0], "rev-vdW-DF2": [-8.8, -7.3, -6.2, -5.4], "optB88-vdW": [-4.0, -3.4, -3.0, -2.6], "HSE06-D3(BJ)": [-8.2, -6.8, -5.8, -5.1], "ωB97M-V": [-11.6, -9.5, -8.1, -7.1], "spread": [7.6, 6.1, 5.1, 4.5]}, "log10_rate_per_site_per_second_if_it_were_the_only_reaction": {"r²SCAN+rVV10": [-13.4, -13.7, -13.9, -14.0], "rev-vdW-DF2": [-14.6, -14.7, -14.7, -14.7], "optB88-vdW": [-9.3, -10.4, -11.1, -11.6], "HSE06-D3(BJ)": [-12.7, -13.1, -13.4, -13.6], "ωB97M-V": [-15.2, -15.2, -15.1, -15.1], "spread": [5.9, 4.8, 4.0, 3.5]}}, {"equation": "N–H* + Ru(cymene)(chd) → N–Ru(chd)(cymene·H)*", "note": "By r²SCAN+rVV10 at 150 °C its product mostly falls back, so its rate rests on the assumed further step, and would be higher if that is quicker.", "vibrations": "calculated and estimated", "over_its_transition_state_from_the_bound_molecule": {"log10_prefactor_per_second_at_250_C": 13.6, "log10_rate_constant_per_second": {"r²SCAN+rVV10": [-6.7, -2.8, -0.2, 1.7], "rev-vdW-DF2": [-6.0, -2.2, 0.3, 2.2], "optB88-vdW": [-4.7, -1.2, 1.2, 2.9], "HSE06-D3(BJ)": [-7.7, -3.6, -0.8, 1.2], "ωB97M-V": [-9.8, -5.3, -2.3, -0.1], "spread": [5.1, 4.1, 3.5, 3.0]}}, "log10_rate_per_site_per_second_if_it_were_the_only_reaction": {"r²SCAN+rVV10": [-19.9, -19.0, -18.3, -17.8], "rev-vdW-DF2": [-21.3, -20.1, -19.3, -18.6], "optB88-vdW": [-16.5, -16.2, -16.0, -15.8], "HSE06-D3(BJ)": [-19.4, -18.5, -17.9, -17.5], "ωB97M-V": [-22.3, -20.9, -19.9, -19.2], "spread": [5.8, 4.7, 3.9, 3.4]}}, {"equation": "Ru(cymene)(chd) → Ru(cymene)* + chd", "vibrations": "calculated", "over_its_transition_state_from_the_bound_molecule": {"log10_prefactor_per_second_at_250_C": 12.5, "log10_rate_constant_per_second": {"r²SCAN+rVV10": [-23.2, -16.4, -11.8, -8.4], "rev-vdW-DF2": [-21.9, -15.3, -10.8, -7.6], "optB88-vdW": [-20.3, -14.0, -9.7, -6.7], "HSE06-D3(BJ)": [-23.9, -16.9, -12.2, -8.8], "spread": [3.6, 2.9, 2.5, 2.1]}}, "log10_rate_per_site_per_second_if_it_were_the_only_reaction": {"r²SCAN+rVV10": [-26.4, -21.7, -18.6, -16.2], "rev-vdW-DF2": [-26.7, -22.0, -18.8, -16.4], "optB88-vdW": [-21.5, -17.7, -15.1, -13.3], "HSE06-D3(BJ)": [-25.5, -21.0, -17.9, -15.7], "spread": [5.2, 4.3, 3.7, 3.1]}}]}, "run_times": ["placing of the adsorbate's starts, by geometry alone: 11 s on 4 vCPUs (AMD EPYC).", "relaxations with a learned potential, and not DFT, 2 runs (144 atoms): 3 to 59 s each on one shared H100.", "anneals by molecular dynamics, and relaxations with a learned potential, and not DFT, 4 runs (130 to 144 atoms): 41 to 60 s each on one shared H100.", "search for poses with the learned potential PET-MAD-S 1.6.0 and D3 (144 atoms): 2,042 s on 16 vCPUs (AMD EPYC).", "r²SCAN+rVV10 relaxation, with the learned potential PET-MAD choosing the steps, 16 runs (105 to 144 atoms): 31 to 368 s each on 16 vCPUs (AMD EPYC, Intel Xeon).", "r²SCAN+rVV10 single point, with a search for lower electronic states, 37 runs (105 to 144 atoms): 33 to 311 s each on 16 vCPUs (AMD EPYC, Intel Xeon).", "r²SCAN+rVV10 relaxation of a molecule in the DFT code, with the learned potential PET-MAD choosing the steps (39 atoms): 65 s on 16 vCPUs (AMD EPYC).", "r²SCAN+rVV10 single point of a molecule in the DFT code, with a search for lower electronic states (39 atoms): 84 s on 16 vCPUs (AMD EPYC).", "search for the step's paths with the learned potential PET-MAD and D3(BJ), 3 runs (144 atoms): 7,363 to 9,853 s each on 16 vCPUs (AMD EPYC, Intel Xeon).", "first guesses at the step's saddles with the learned potential PET-MAD and D3(BJ), 3 runs (144 atoms): 508 to 554 s each on 16 vCPUs (AMD EPYC, Intel Xeon).", "searches for saddles and their ends with a learned potential, and not DFT, 9 runs (144 atoms): 26 to 459 s each on one shared H100.", "turning groups about their bonds, with no energies, 3 runs: 3 to 4 s each on 4 vCPUs (Intel Xeon).", "checks of the proposed structures with the learned potential PET-MAD and D3(BJ), 3 runs (144 atoms): 577 to 834 s each on 8 vCPUs (Intel Xeon).", "r²SCAN+rVV10 search for saddles and their ends in the DFT code, with the learned potential PET-MAD choosing the steps, 3 runs (144 atoms): 955 to 5,513 s each on 32 vCPUs (Intel Xeon).", "r²SCAN+rVV10 search for saddles and their ends in the DFT code, with the learned potential PET-MAD choosing the steps, 6 runs (144 atoms): 674 to 1,974 s each on 16 vCPUs (AMD EPYC).", "r²SCAN+rVV10 relaxation of a molecule in the DFT code, with the learned potential PET-MAD choosing the steps (14 atoms): 21 s on 8 vCPUs (AMD EPYC).", "r²SCAN+rVV10 single point of a molecule in the DFT code, with a search for lower electronic states (14 atoms): 38 s on 8 vCPUs (AMD EPYC).", "rev-vdW-DF2 single point, with a search for lower electronic states, 3 runs (105 to 144 atoms): 25 to 121 s each on 16 vCPUs (AMD EPYC, Intel Xeon).", "optB88-vdW single point, with a search for lower electronic states, 3 runs (105 to 144 atoms): 31 to 45 s each on 16 vCPUs (AMD EPYC).", "HSE06-D3(BJ) single point, with a search for lower electronic states, 2 runs (130 to 144 atoms): 211 to 221 s each on 16 vCPUs (AMD EPYC).", "ωB97M-V single point, with a search for lower electronic states, 2 runs (130 to 144 atoms): 658 to 1,072 s each on 16 vCPUs (Intel Xeon).", "rev-vdW-DF2 single point of a molecule in the DFT code, with a search for lower electronic states (39 atoms): 52 s on 16 vCPUs (AMD EPYC).", "optB88-vdW single point of a molecule in the DFT code, with a search for lower electronic states (39 atoms): 57 s on 16 vCPUs (Intel Xeon).", "HSE06-D3(BJ) single point of a molecule in the DFT code, with a search for lower electronic states (39 atoms): 89 s on 16 vCPUs (AMD EPYC).", "rev-vdW-DF2 single point of a molecule in the DFT code, with a search for lower electronic states (14 atoms): 44 s on 8 vCPUs (Intel Xeon).", "optB88-vdW single point of a molecule in the DFT code, with a search for lower electronic states (14 atoms): 50 s on 8 vCPUs (Intel Xeon).", "HSE06-D3(BJ) single point of a molecule in the DFT code, with a search for lower electronic states (14 atoms): 67 s on 8 vCPUs (Intel Xeon).", "HSE06-D3(BJ) single point, with a search for lower electronic states (105 atoms): 18 s on one H200.", "rev-vdW-DF2 single points on 7 structures in the DFT code, with a search for lower electronic states (144 atoms): 1,183 s on 16 vCPUs (Intel Xeon).", "optB88-vdW single points on 7 structures in the DFT code, with a search for lower electronic states (144 atoms): 350 s on 16 vCPUs (AMD EPYC).", "HSE06-D3(BJ) single points on 7 structures in the DFT code, with a search for lower electronic states (144 atoms): 1,369 s on 16 vCPUs (AMD EPYC).", "ωB97M-V single point of a molecule in the DFT code, with a search for lower electronic states (39 atoms): 203 s on 16 vCPUs (AMD EPYC).", "ωB97M-V single point, with a search for lower electronic states (105 atoms): 30 s on one H100.", "rev-vdW-DF2 single points on 5 structures in the DFT code, with a search for lower electronic states, 2 runs (144 atoms): 225 to 471 s each on 16 vCPUs (AMD EPYC, Intel Xeon).", "optB88-vdW single points on 5 structures in the DFT code, with a search for lower electronic states, 2 runs (144 atoms): 226 to 656 s each on 16 vCPUs (AMD EPYC, Intel Xeon).", "HSE06-D3(BJ) single points on 5 structures in the DFT code, with a search for lower electronic states, 2 runs (144 atoms): 2,620 to 2,961 s each on 16 vCPUs (Intel Xeon).", "ωB97M-V single points on 5 structures in the DFT code, with a search for lower electronic states, 2 runs (144 atoms): 3,460 to 3,980 s each on 16 vCPUs (AMD EPYC, Intel Xeon).", "r²SCAN+rVV10 force constants by finite differences in the DFT code, 36 runs (39 to 144 atoms): 92 to 1,581 s each on 16 vCPUs (AMD EPYC, Intel Xeon).", "r²SCAN+rVV10 force constants by finite differences in the DFT code (14 atoms): 1,816 s on 8 vCPUs (Intel Xeon)."]}